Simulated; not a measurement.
{"formula": "Ca4Si2O7F2", "space_group": "P2_1/c", "property": "point defect", "of": {"defect": "Al on Si's site", "site": ["Si", "4e", 0.227, 0.194, 0.6326]}, "method": {"name": "DD-RSH-CAM supercell at one k-point, with the atoms held where r²SCAN left them after a search in PBEsol, and corrected for its size", "program": "VASP 6.6.1, with our DFT code for the band gap and the permittivities, and pydefect 0.10.1 for the correction", "known_error": "Four deep acceptors' levels were 0.4 to 1.2 eV deeper than measured."}, "notes": ["Charges from +1 to −1 were calculated, in a supercell of 120 atoms whose images lie 11.0 Å apart. There, at one mean-value k-point, away from Γ, VASP relaxed nine defect structures with PBEsol, and then, with r²SCAN, the best at each charge that the defect held. A relaxation stops, often at its first step in the second functional, once it is predicted to gain under 4 meV more in the first or 8 meV in the second, and that gain is counted. One that runs out of steps may have up to 50 meV left. The size correction (after Kumagai and Oba) uses a static permittivity of 7.8 to 9.0 by axis. Of two sites it is on the one that is lowest at a charge of −1, by 0.01 eV in PBEsol. Its other charges were started only there, and on another site its levels may differ.", "Only the nearest neighbours are listed, so longer bonds may be left out.", "In our tests on nine oxides of Zn, Cd or main-group metals, DD-RSH-CAM's gap was always wider than the measured one, by 0.7 eV on average. So this gap may be too wide, and levels may lie nearer one edge or both than is given.", "The remaining notes are on the crystal's structure and ground state.", "The gap in r²SCAN is typically 20 to 30% too narrow, by our tests."], "caution": "Some of these results are doubtful; see the notes after them.", "values": {"host_band_gap_eV": 8.92, "stable_charges": [0, -1], "transition_levels": [{"charges": "0/-1", "above_valence_band_eV": 2.98, "below_conduction_band_eV": 5.94}]}, "structure": {"cell": {"a": 7.524, "b": 10.527, "c": 10.88, "beta": 109.5}, "sites": [["Ca", "4e", 0.0296, 0.0847, 0.3159], ["Ca", "4e", 0.1639, 0.6326, 0.586], ["Ca", "4e", 0.3298, 0.1351, 0.9239], ["Ca", "4e", 0.4703, 0.5964, 0.2007], ["Si", "4e", 0.227, 0.194, 0.6326], ["Si", "4e", 0.3477, 0.6918, 0.8778], ["O", "4e", 0.0887, 0.2358, 0.4904], ["O", "4e", 0.2184, 0.0467, 0.67], ["O", "4e", 0.2291, 0.2187, 0.2559], ["O", "4e", 0.2209, 0.7195, 0.2599], ["O", "4e", 0.3024, 0.5447, 0.8374], ["O", "4e", 0.3612, 0.7324, 0.0242], ["O", "4e", 0.4363, 0.2292, 0.6209], ["F", "4e", 0.0748, -0.0005, 0.8968], ["F", "4e", 0.4274, 0.505, 0.6003]], "relaxed_in": "r²SCAN", "starting_structure": "a measured one from the Crystallography Open Database"}, "ground_state": {"method": "r²SCAN", "program": "our DFT code", "energy_above_hull_meV_per_atom": 0, "magnetic_order": "none"}, "notes_on_the_results": {"notes": ["VASP then ran DD-RSH-CAM on three of the defect's structures and on the perfect cell, with the atoms held. Those are the states that were stable in r²SCAN or might become so, and the hybrid hasn't tested any other charge. The valence-band top is the perfect cell's highest level, moved by r²SCAN's step from its k-point to the true top, and the gap of 8.9 eV is DD-RSH-CAM's by our DFT code. DD-RSH-CAM's share of exact exchange falls from 100% at short range to 38% at long range, which is the inverse of the crystal's electronic permittivity, and is half way between at 0.3 Å.", "As the Fermi level rises through the gap, the defect's charge goes from 0 to −1. (0/−1) lies 2.98 eV above the valence-band top and 5.94 eV below the conduction-band bottom. No positive state was found to be stable in the gap.", "Counting from the valence-band top, the study from r²SCAN's energies, in HSE06's gap of 6.5 eV, has (0/−1) at 1.34 eV. That puts (0/−1) 5.11 eV below HSE06's conduction-band bottom.", "At a charge of −1, it has 4 O at 1.73 to 1.77 Å, where Si had 4 O at 1.61 to 1.66 Å. At a charge of 0, with one unpaired electron and 95% of the atoms' spin on two O, it has 4 O at 1.69 to 1.76 Å, where Si had 4 O at 1.61 to 1.66 Å.", "At a charge of 0, DD-RSH-CAM leaves a force of 1.2 eV/Å, net of any in the perfect cell, on an atom, so that state might gain up to some tenths of an eV by relaxing."]}, "run_times": {"this_property": ["Our DFT code, r²SCAN DFPT permittivity and Born charges with their ground state (60 atoms, 20 k-points, further k-points of its own for the field's response): 63 s on 16 vCPUs (AMD EPYC).", "Our DFT code, RPA@r²SCAN dielectric matrix at one q-point with its ground state (60 atoms, 1 k-point, 3,388 empty bands, 100 eV screening cutoff): 3.4 min on 16 vCPUs (AMD EPYC).", "Our DFT code, DD-RSH-CAM single point (60 atoms, 6 k-points): 2.7 min on 32 vCPUs (AMD EPYC).", "Our DFT code, DD-RSH-CAM's screened stand-in single point with band energies (60 atoms, 6 k-points, bands at 1 k-point): 3.6 min on 32 vCPUs (AMD EPYC).", "Our DFT code, r²SCAN single point (60 atoms, 20 k-points): 13 s on 16 vCPUs (AMD EPYC).", "Our DFT code, HSE06 single point with band energies (60 atoms, 6 k-points, bands at 1 k-point): 3.2 min on 32 vCPUs (AMD EPYC).", "Our DFT code, r²SCAN single point with band energies (60 atoms, 24 k-points, bands at 4 k-points): 23 s on 16 vCPUs (AMD EPYC).", "Our DFT code, r²SCAN DFPT Γ-point phonons, permittivity and Born charges with their ground state (60 atoms, 20 k-points, further k-points of its own for the field's response): 6.3 min on 16 vCPUs (AMD EPYC).", "pydefect, finite-size charge corrections, 11 runs: 2 to 3 s each on 4 vCPUs, summing to 27 s.", "Its runs, timed or not, include those on the perfect crystal, and the semilocal search for the defect's structures."]}}